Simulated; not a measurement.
{"formula": "Mn3Pd2Au6", "space_group": "C2/m", "property": "orbital make-up of the electronic states", "method": {"name": "r²SCAN, with Löwdin's projections of the states", "program": "our DFT code", "known_error": "In our tests on 61 crystals, our DFT code and VASP agreed within 0.05 eV on a centre and 1 point on a share nine times in ten, but another choice of orbitals often changes a share by 10 to 60% of itself, and typically moves a centre by 0.1 eV, or by 0.3 for an early metal's d and 0.7 for a metal's p."}, "notes": ["Our DFT code projects the states on free atoms' orbitals, made orthogonal by Löwdin's method, and our own script averages over energy, so counts and shares are approximate.", "A shell's centre is the mean energy of the middle 80% of its filled states, over all its element's atoms, and its marks are the means around their 10% and 90% points. Its count includes its share of the bonds, so a formally empty shell has one too.", "Energies are from the Fermi level, and states are counted down to −12 eV. A shell may have gaps between its marks, so its centre is a mean and needn't be a level. Weight in a distant band can pull a mark far out, and the centre too.", "Densities of states are of both spins, and are converged to about 5%, except beside narrow peaks and in dips. Those at the Fermi level are averaged over about 0.1 eV, so beside a steep edge they take in its tail.", "These states are calculated without spin–orbit coupling, which would split Au 5d.", "The remaining notes are on the crystal's structure and ground state.", "r²SCAN can give a metal moments that are too large, or that the real one lacks, and can choose the wrong order."], "caution": "Some of these results are doubtful; see the notes after them.", "values": {"filled_shells": {"Mn 3d": {"electrons_per_atom": 5.5, "centre_eV": -3.39, "lower_mark_eV": -5.6, "upper_mark_eV": -1.8}, "Pd 4d": {"electrons_per_atom": 9.5, "centre_eV": -2.54, "lower_mark_eV": -5.4, "upper_mark_eV": -1.2}, "Au 5d": {"electrons_per_atom": 9.7, "centre_eV": -4.68, "lower_mark_eV": -6.2, "upper_mark_eV": -2.6}}, "states_at_the_fermi_level_per_eV_per_atom": 0.28, "mean_states_per_eV_per_atom_in_ranges_from_the_fermi_level": {"−1.5 to 0 eV": 0.5, "−0.3 to 0 eV": 0.29, "0 to 0.3 eV": 0.28, "0 to 1.5 eV": 0.41}, "shares_at_the_fermi_level_percent": {"Mn 3d": 19, "Pd 4d": 13, "Au 5d": 11, "the rest": 58}, "states_at_the_fermi_level_per_eV_per_atom_of_its_element": {"Mn 3d": 0.19, "Pd 4d": 0.2, "Au 5d": 0.054}}, "structure": {"cell": {"a": 12.208, "b": 4.753, "c": 7.32, "beta": 116.9}, "sites": [["Mn", "2a", 0, 0, 0], ["Mn", "4i", 0.3295, 0, 0.6756], ["Pd", "4i", 0.1728, 0, 0.8485], ["Au", "4i", 0.0812, 0, 0.4174], ["Au", "4i", 0.2627, 0, 0.2743], ["Au", "4i", 0.4278, 0, 0.1065]], "relaxed_in": "r²SCAN", "starting_structure": "a calculated one from the Alexandria database"}, "ground_state": {"method": "r²SCAN", "program": "our DFT code", "energy_above_hull_meV_per_atom": 82, "magnetic_order": "ferromagnetic"}, "notes_on_the_results": {"notes": ["Within 1.5 eV of the Fermi level the density of states, per eV and atom and averaged over about 0.1 eV, is highest (1.30) at the lower end of that range. Within 1.5 eV of the Fermi level it is lowest (0.28) at the Fermi level.", "The rest of the states lies in shells that aren't named, such as most elements' outer s, or in no orbital, as between the atoms. At the Fermi level it is so large that the named shells are a poor description. Most metals' empty p shells aren't projected on, so their neighbours' counts and shares take in part of that weight.", "The remaining notes are on the crystal's structure and ground state.", "The crystal's relaxation began in space group P-1 with 11 atoms in the primitive cell, and ended within 0.03 Å of the higher symmetry of space group C2/m."]}, "run_times": {"this_property": ["Our DFT code, r²SCAN single point with density of states (11 atoms, 336 k-points, 1,800-point k-mesh for the density of states, spin-polarised): 12 min on 16 vCPUs (Intel Xeon)."]}}